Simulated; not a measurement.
{"formula": "Sc4MgPd2Zn", "space_group": "R-3m", "property": "orbital make-up of the electronic states", "method": {"name": "r²SCAN, with Löwdin's projections of the states", "program": "our DFT code", "known_error": "In our tests on 61 crystals, our DFT code and VASP agreed within 0.05 eV on a centre and 1 point on a share nine times in ten, but another choice of orbitals often changes a share by 10 to 60% of itself, and typically moves a centre by 0.1 eV, or by 0.3 for an early metal's d and 0.7 for a metal's p."}, "notes": ["Our DFT code projects the states on free atoms' orbitals, made orthogonal by Löwdin's method, and our own script averages over energy, so counts and shares are approximate.", "A shell's centre is the mean energy of the middle 80% of its filled states, over all its element's atoms, and its marks are the means around their 10% and 90% points. Its count includes its share of the bonds, so a formally empty shell has one too.", "In our tests against measurement (in arXiv:1505.05245 and arXiv:2007.11150), r²SCAN put the d states of Zn and Cd 1.6 to 3.2 eV too high.", "Energies are from the Fermi level, and states are counted down to −12 eV, or −17 for Sc 3d and Zn 3d. A shell may have gaps between its marks, so its centre is a mean and needn't be a level. Weight in a distant band can pull a mark far out, and the centre too.", "Densities of states are of both spins, and are converged to about 5%, except beside narrow peaks and in dips. Those at the Fermi level are averaged over about 0.1 eV, so beside a steep edge they take in its tail.", "The rest of the states lies in shells that aren't named, such as most elements' outer s, or in no orbital, as between the atoms. Most metals' empty p shells aren't projected on, so their neighbours' counts and shares take in part of that weight.", "The d shell of Sc is wide enough to take in part of the neighbours' states, so its weight in the filled states and at the Fermi level can be too high."], "values": {"filled_shells": {"Sc 3d": {"electrons_per_atom": 1.9, "centre_eV": -1.78, "lower_mark_eV": -4.1, "upper_mark_eV": -0.3}, "Pd 4d": {"electrons_per_atom": 9.3, "centre_eV": -3.54, "lower_mark_eV": -4.0, "upper_mark_eV": -2.8}, "Zn 3d": {"electrons_per_atom": 9.9, "centre_eV": -7.43, "lower_mark_eV": -7.5, "upper_mark_eV": -7.4}}, "states_at_the_fermi_level_per_eV_per_atom": 0.63, "mean_states_per_eV_per_atom_in_ranges_from_the_fermi_level": {"−1.5 to 0 eV": 0.6, "−0.3 to 0 eV": 0.59, "0 to 0.3 eV": 0.66, "0 to 1.5 eV": 1.08}, "shares_at_the_fermi_level_percent": {"Sc 3d": 62, "Pd 4d": 7, "the rest": 31}, "states_at_the_fermi_level_per_eV_per_atom_of_its_element": {"Sc 3d": 0.78, "Pd 4d": 0.17, "Zn 3d": 0.013}}, "structure": {"cell": {"a": 4.746, "c": 23.393}, "sites": [["Sc", "6c", 0, 0, 0.1298], ["Sc", "6c", 0, 0, 0.3803], ["Mg", "3a", 0, 0, 0], ["Pd", "6c", 0, 0, 0.2557], ["Zn", "3b", 0, 0, 0.5]], "relaxed_in": "r²SCAN", "starting_structure": "a calculated one from the Alexandria database"}, "ground_state": {"method": "r²SCAN", "program": "our DFT code", "energy_above_hull_meV_per_atom": 45, "magnetic_order": "none"}, "notes_on_the_results": {"notes": ["Within 1.5 eV of the Fermi level the density of states, per eV and atom and averaged over about 0.1 eV, is highest (2.06) at +0.65 eV. It stays above half of that from +0.43 to +0.83 eV. Within 1.5 eV of the Fermi level it is lowest (0.30) at the lower end of that range."]}, "run_times": {"this_property": ["Our DFT code, r²SCAN single point with density of states (8 atoms, 9×9×9 k-mesh, 16×16×16 k-mesh for the density of states): 26 s on 16 vCPUs (AMD EPYC)."]}}